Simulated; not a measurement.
{"material": "amorphous Si₆₆Al₃₄ oxynitride with 40% N", "family": "silicate glasses and oxynitrides", "design": {"base": "Si", "second": "Al", "second_percent": 34, "third": null, "third_percent": 0, "fourth": null, "fourth_percent": 0, "nitrogen": 40}, "nominal_atomic_percent": {"Al": 13.47, "N": 24.16, "O": 36.24, "Si": 26.14}, "method": "One cell of this glass, which learned potentials quenched from the melt and DFT then relaxed. One cell's values scatter about the glass's. Springs kept the hot anions from pairing. So fast a quench leaves more disorder than a real glass has, and the composition may really crystallise or unmix. VASP then calculated the cells in r²SCAN+rVV10 at one k-point, without spin. A cell counts as relaxed if no force is over 0.15 eV/Å. A learned potential proposes how the ions follow a strain or a field, and directions in which it slides are pinned. That can leave one cell's modulus a fifth too high. The moduli are Voigt's averages, an upper bound. Neighbours are counted within 1.32 times the cation's usual distance to its three nearest anions, and their means are over the cations. The mean bond length averages each kind of bond's median. The formation energy is from the elements' crystals and molecules, whose runs had their own cutoff and k-meshes, with no correction. The electrons' responses are plain r²SCAN's. The spectrum is of independent electrons on a finer mesh, with the empty bands raised by HSE06's shift. Tauc's line is fitted where α is 30,000 to 200,000 per cm, and no gap is given where it ends well below the cells' lowest transitions. The index is at 633 nm, from ε∞ in a finite field, with that spectrum's dispersion.", "check_against_measurements": {"summary": "Against measurements on dense films and bulk glasses of oxides and oxynitrides, this method's mean error, and its root-mean-square error in a change, were: density 1% low and 5% (45 cases); Young's modulus 18% low and 21% (29 cases); index 1% high and 3% (34 cases); dielectric constant κ 3% low and 37% (76 cases); Tauc gap 13% low and 23% (31 cases, and 1 with no value). Over amorphous materials of all sorts, they were 1% high and 2% for 50 bond lengths, and 1% high and 13% for 53 coordination numbers. No formation energy or thermal conductivity was compared.", "properties": {"density": {"bar": "met", "least_change_taken_as_resolved": "12%"}, "Young's modulus": {"bar": "missed, with an error in a change of 21% (23% among films), against a bar of 11% and 64% for predicting no change", "least_change_taken_as_resolved": "26%"}, "refractive index": {"bar": "missed, with an error in a change of 4.1% among films, against a bar of 3.5% and 19% for predicting no change", "least_change_taken_as_resolved": "7%"}, "dielectric constant κ": {"bar": "missed, with an error in a change of 37% (45% among films), against a bar of 15% and 90% for predicting no change", "least_change_taken_as_resolved": "57%"}, "Tauc gap": {"bar": "missed, with an error in a change of 23%, against a bar of 9% and 39% for predicting no change", "least_change_taken_as_resolved": "26%"}, "mean bond length": {"bar": "missed, with an error in a change of 2.7% among films, against a bar of 2% and 22% for predicting no change", "least_change_taken_as_resolved": "4%"}, "mean coordination number": {"bar": "missed, with an error in a change of 13% (15% among films), against a bar of 10% and 69% for predicting no change", "least_change_taken_as_resolved": "17%"}}}, "atoms_in_the_cell": {"Al": 13, "N": 25, "O": 36, "Si": 27}, "density_g_per_cm3": 2.898, "youngs_modulus_gpa": 156.766, "mean_coordination": 4.1, "mean_bond_length_angstrom": 1.741, "formation_energy_ev_per_atom": -2.17, "bulk_modulus_gpa": 104.708, "shear_modulus_gpa": 62.683, "failures": [], "structure_from_the_learned_potential": {"cubic_cell_side_angstrom": 10.537, "positions_angstrom": {"Al": [[9.681, 1.599, 4.929], [4.897, 8.363, 8.422], [2.521, 10.077, 8.063], [3.392, 7.209, 1.629], [5.104, 9.74, 6.232], [3.058, 7.239, 7.055], [3.839, 6.798, 4.17], [10.468, 8.455, 7.633], [6.935, 4.318, 1.432], [6.69, 10.023, 3.807], [8.724, 1.696, 1.979], [2.297, 4.391, 2.826], [8.626, 9.525, 9.499]], "N": [[2.647, 1.348, 7.63], [0.957, 4.884, 1.682], [7.281, 9.958, 5.526], [0.007, 0.154, 4.206], [3.648, 8.989, 7.126], [0.427, 5.192, 9.682], [1.631, 7.354, 0.557], [6.479, 1.95, 4.709], [4.34, 6.63, 8.265], [0.145, 8.194, 5.723], [2.416, 0.466, 2.719], [0.032, 5.425, 5.402], [7.824, 2.829, 0.871], [0.76, 10.246, 7.086], [7.926, 6.905, 5.95], [8.493, 1.719, 6.418], [4.804, 10.435, 4.34], [3.639, 8.261, 3.048], [7.709, 8.485, 0.198], [0.325, 2.572, 6.068], [8.141, 5.721, 9.624], [6.192, 8.239, 7.125], [5.515, 0.887, 7.038], [9.194, 4.469, 7.454], [2.877, 5.102, 9.801]], "O": [[9.553, 6.851, 1.19], [5.075, 6.481, 5.366], [5.861, 1.567, 9.957], [10.443, 1.452, 1.837], [8.704, 9.154, 7.718], [2.325, 9.616, 4.906], [0.772, 7.019, 3.255], [4.199, 3.311, 8.05], [5.675, 10.139, 1.248], [3.674, 1.066, 0.446], [5.701, 4.757, 9.94], [2.042, 3.975, 4.457], [3.929, 2.366, 5.493], [1.944, 4.334, 7.201], [4.45, 2.153, 2.854], [6.513, 3.991, 3.054], [6.442, 5.239, 7.412], [10.319, 8.938, 9.586], [7.828, 0.129, 2.344], [8.002, 4.402, 5.155], [7.448, 3.121, 8.766], [0.535, 9.525, 1.562], [3.46, 5.726, 2.766], [2.149, 9.726, 9.754], [1.697, 7.354, 8.255], [6.782, 8.53, 2.897], [4.853, 9.718, 9.434], [7.1, 6.02, 1.457], [2.433, 6.741, 5.38], [8.778, 2.486, 3.627], [2.523, 3.113, 1.566], [10.369, 2.013, 8.399], [1.826, 2.933, 9.667], [8.283, 0.657, 9.809], [4.54, 6.939, 0.38], [9.825, 6.862, 7.931]], "Si": [[1.482, 4.126, 0.231], [1.126, 4.096, 5.757], [9.605, 5.527, 8.746], [7.063, 9.323, 1.528], [9.421, 2.796, 7.306], [2.706, 3.757, 8.544], [3.245, 1.669, 1.856], [0.79, 9.722, 5.396], [1.635, 6.375, 9.566], [7.752, 8.584, 6.502], [6.252, 6.584, 6.478], [0.777, 6.884, 4.903], [8.079, 6.798, 0.474], [4.84, 1.664, 4.349], [7.408, 2.008, 9.999], [6.979, 4.709, 8.848], [0.687, 0.275, 2.607], [1.042, 9.018, 0.11], [8.931, 5.461, 6.002], [4.462, 5.858, 9.732], [0.472, 6.498, 1.725], [3.314, 9.786, 3.633], [7.395, 3.298, 4.166], [0.97, 1.419, 7.337], [4.152, 1.958, 7.081], [5.018, 0.324, 10.503], [6.979, 1.067, 6.141]]}}, "structure_relaxed_by_dft": {"cubic_cell_side_angstrom": 10.526, "positions_angstrom": {"Al": [[9.672, 1.611, 4.919], [4.896, 8.358, 8.406], [2.539, 10.061, 8.063], [3.389, 7.206, 1.628], [5.11, 9.725, 6.22], [3.064, 7.217, 7.044], [3.832, 6.786, 4.164], [10.465, 8.446, 7.634], [6.912, 4.312, 1.41], [6.691, 10.043, 3.802], [8.722, 1.703, 1.965], [2.281, 4.387, 2.824], [8.614, 9.507, 9.487]], "N": [[2.65, 1.355, 7.628], [0.934, 4.875, 1.683], [7.287, 9.947, 5.519], [0.004, 0.165, 4.206], [3.647, 8.971, 7.103], [0.431, 5.185, 9.67], [1.632, 7.346, 0.562], [6.485, 1.932, 4.687], [4.355, 6.618, 8.26], [0.134, 8.185, 5.719], [2.413, 0.47, 2.721], [0.032, 5.411, 5.4], [7.833, 2.84, 0.856], [0.766, 10.228, 7.087], [7.914, 6.89, 5.947], [8.49, 1.718, 6.405], [4.796, 10.427, 4.338], [3.635, 8.252, 3.047], [7.679, 8.471, 0.189], [0.327, 2.569, 6.071], [8.13, 5.713, 9.618], [6.19, 8.235, 7.109], [5.52, 0.883, 7.035], [9.181, 4.463, 7.45], [2.88, 5.092, 9.792]], "O": [[9.541, 6.868, 1.186], [5.053, 6.457, 5.369], [5.857, 1.574, 9.943], [10.443, 1.463, 1.827], [8.694, 9.141, 7.713], [2.307, 9.602, 4.893], [0.755, 7.019, 3.254], [4.215, 3.31, 8.056], [5.653, 10.125, 1.229], [3.663, 1.087, 0.436], [5.709, 4.739, 9.956], [2.047, 3.962, 4.454], [3.948, 2.379, 5.501], [1.963, 4.329, 7.189], [4.445, 2.153, 2.847], [6.494, 3.976, 3.035], [6.438, 5.222, 7.404], [10.304, 8.916, 9.581], [7.813, 0.148, 2.329], [7.981, 4.393, 5.148], [7.45, 3.106, 8.739], [0.531, 9.517, 1.566], [3.442, 5.72, 2.755], [2.143, 9.726, 9.751], [1.699, 7.337, 8.241], [6.773, 8.542, 2.906], [4.812, 9.73, 9.396], [7.094, 6.014, 1.474], [2.423, 6.728, 5.375], [8.777, 2.493, 3.616], [2.509, 3.115, 1.562], [10.352, 2.002, 8.403], [1.823, 2.924, 9.658], [8.271, 0.646, 9.803], [4.541, 6.932, 0.385], [9.817, 6.856, 7.924]], "Si": [[1.471, 4.113, 0.241], [1.131, 4.09, 5.756], [9.596, 5.523, 8.739], [7.044, 9.315, 1.521], [9.405, 2.789, 7.307], [2.715, 3.746, 8.539], [3.235, 1.673, 1.854], [0.779, 9.711, 5.394], [1.639, 6.364, 9.557], [7.752, 8.57, 6.486], [6.237, 6.575, 6.478], [0.768, 6.874, 4.9], [8.063, 6.793, 0.479], [4.838, 1.665, 4.344], [7.408, 2.007, 9.986], [6.979, 4.695, 8.838], [0.685, 0.28, 2.607], [1.04, 9.006, 0.116], [8.917, 5.449, 5.996], [4.466, 5.847, 9.729], [0.462, 6.491, 1.726], [3.311, 9.773, 3.632], [7.385, 3.293, 4.149], [0.972, 1.412, 7.337], [4.164, 1.955, 7.087], [5.0, 0.337, 10.48], [6.98, 1.061, 6.135]]}}, "run_times": ["melt and quench on the learned potential PET-MAD-S 1.6 (with VASP's single points, to correct its pressure), 6 runs (96 to 101 atoms): 6,258 to 6,812 s each on 4 vCPUs (AMD EPYC).", "r²SCAN+rVV10 relaxation in VASP, 6 runs (96 to 101 atoms): 165 to 304 s each on 16 vCPUs (AMD EPYC, Intel Xeon).", "r²SCAN response to a field in VASP, 4 runs (96 to 101 atoms): 549 to 2,067 s each on 16 vCPUs (Intel Xeon).", "r²SCAN+rVV10 force constants in VASP, 4 runs (96 to 101 atoms): 495 to 733 s each on 16 vCPUs (AMD EPYC, Intel Xeon).", "r²SCAN+rVV10 elastic constants in VASP, 6 runs (96 to 101 atoms): 492 to 875 s each on 16 vCPUs (AMD EPYC, Intel Xeon).", "HSE06 levels in VASP, 4 runs (96 to 101 atoms): 76 to 112 s each on 16 vCPUs (AMD EPYC, Intel Xeon).", "r²SCAN optical spectrum in VASP, 4 runs (96 to 101 atoms): 282 to 618 s each on 16 vCPUs (AMD EPYC, Intel Xeon)."]}